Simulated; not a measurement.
{"formula": "Sc4Ti2Ge3N3", "space_group": "C2/c", "property": "relaxed structure and formation energy", "method": {"name": "r²SCAN", "program": "dft", "known_error": "On compounds other than oxides and halides in our tests, it missed measured formation enthalpies by 0.06 eV per atom and volumes by 1.6% on average. Its competing phases and elements may have used any of our builds. Put on one zero, their energies agreed within 0.13 meV per atom in nine of ten, but about one magnetic run in fifty ended in another state."}, "notes": ["A learned potential took the relaxation's first steps, and DFT finished it. No distortion of lower symmetry was looked for, except any that an order of spins or orbitals brings, so the crystal may be unstable against one.", "The hull is built from a list of measured and predicted phases of these elements, in the same method. Most of those were relaxed by a learned potential and then loosely by DFT, which in a few left the potential's cell as it was.", "In our tests the cohesive energies of 22 transition metals missed by 0.4 eV per atom on average, and a compound carries its elements' errors in proportion.", "The states at the Fermi level are averaged over about 0.1 eV.", "A label such as Sc1 counts that element's sites, in the structure's order.", "Our list of phases has no other structure of this formula, so none was compared."], "values": {"formation_energy_eV_per_atom": -1.404, "energy_above_hull_meV_per_atom": 66, "cohesive_energy_eV_per_atom": 5.69, "band_gap_eV": 0.0, "states_at_fermi_level_per_eV_per_atom": 0.31, "unenhanced_sommerfeld_coefficient_mJ_per_K2_per_mol_of_atoms": 0.72, "density_g_per_cm3": 5.14, "volume_Å3_per_atom": 14.43, "magnetic_order": "none", "dimensions_of_bonding": 3, "is_polar": false, "nearest_neighbours_Å": {"Ti–N": 2.1, "Sc–N": 2.22, "Ge–Ge": 2.7}, "neighbours": {"Sc1 and Sc2": "3 N at 2.22 Å, 3 Ge at 2.85 to 2.87 Å, 4 Ti at 2.94 to 3.22 Å and 5 Sc at 3.06 to 3.22 Å", "Ti": "3 N (2 at 2.10 and 1 at 2.11 Å), 3 Ge at 2.73 Å, 1 Ti at 2.81 Å and 8 Sc at 2.94 to 3.22 Å", "Ge1 and Ge2": "2 Ge at 2.70 to 2.71 Å, 2 Ti at 2.73 Å and 4 Sc at 2.85 to 2.87 Å", "N1": "2 Ti at 2.11 Å and 4 Sc at 2.22 Å [NTi₂Sc₄ octahedron, angles 86 to 94°]", "N2": "2 Ti at 2.10 Å and 4 Sc at 2.22 Å [NTi₂Sc₄ octahedron, angles 84 to 96°]"}, "lowest_mixture_of_other_formulas": [{"formula": "ScN", "space_group": "Fm-3m", "share_of_atoms": 0.487, "formation_energy_eV_per_atom": -2.18, "structure_is_from": "the Materials Project"}, {"formula": "Sc2Ti3Ge4", "space_group": "P2_1/c", "share_of_atoms": 0.404, "formation_energy_eV_per_atom": -0.86, "structure_is_from": "Alexandria"}, {"formula": "Ti5Ge3N", "space_group": "P6_3/mcm", "share_of_atoms": 0.058, "formation_energy_eV_per_atom": -1.053, "structure_is_by_analogy": true}, {"formula": "Ge", "share_of_atoms": 0.051}], "energy_above_that_mixture_meV_per_atom": 66}, "structure": {"cell": {"a": 9.542, "b": 5.52, "c": 13.528, "beta": 103.62}, "sites": [["Sc", "8f", 0.1149, 0.0795, 0.0939], ["Sc", "8f", 0.2167, 0.0852, 0.4061], ["Ti", "8f", 0.0579, 0.4157, 0.9201], ["Ge", "4e", 0, 0.8664, 0.25], ["Ge", "8f", 0.1417, 0.4423, 0.2492], ["N", "4c", 0.25, 0.25, 0], ["N", "8f", 0.0814, 0.2555, 0.4999]], "relaxed_in": "r²SCAN", "before_relaxation": {"source": "a calculated one from the Open Quantum Materials Database", "space_group": "C2/c", "cell": {"a": 9.514, "b": 5.501, "c": 13.621, "beta": 103.46}, "sites": [["Sc", "8f", 0.1145, 0.0804, 0.0931], ["Sc", "8f", 0.2179, 0.0844, 0.4069], ["Ti", "8f", 0.0574, 0.4159, 0.9193], ["Ge", "4e", 0, 0.8733, 0.25], ["Ge", "8f", 0.1444, 0.4374, 0.2495], ["N", "4c", 0.25, 0.25, 0], ["N", "8f", 0.0818, 0.2542, 0.4999]]}}, "notes_on_the_results": {"notes": ["Through its 3 N, each Sc shares edges with 2 Sc and 1 Ti, and corners with 5 Sc (Sc–N–Sc 91 to 180°) and 4 Ti. Through its 3 N, Ti shares edges with 2 Sc and 1 Ti, and corners with 8 Sc and 1 Ti (Ti–N–Ti 180°). That count leaves out Ge.", "The formation energy is relative to hcp Sc (ferromagnetic in r²SCAN, unlike the real metal; the moments lower that metal by about 40 meV per Sc atom), ω-Ti (lower in r²SCAN than its usual form), diamond Ge and N₂ molecules.", "No lower state came from starting with parallel or opposed spins."]}, "run_times": {"relaxation_and_ground_state": ["The learned potential PET-MAD, first guess at the structure, which DFT may not use (24 atoms): 10 s on 4 vCPUs (AMD EPYC).", "r²SCAN single point, 13 runs: from 7 s (24 atoms, 120 k-points, light settings) to 77 s (48 atoms, 60 k-points, spin-polarised, light settings) on 16 vCPUs, summing to 7.4 min.", "r²SCAN relaxation (24 atoms, 120 k-points, 6 steps): 42 s on 16 vCPUs (Intel Xeon).", "r²SCAN single point with band energies (24 atoms, 144 k-points, bands at 215 k-points): 50 s on 16 vCPUs (Intel Xeon).", "Together these used 2.4 vCPU-hours."]}}